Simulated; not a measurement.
{"formula": "Ag2MgSiTe4", "space_group": "I-42m", "property": "Raman spectrum", "method": {"name": "harmonic modes at Γ, from force constants by displacements in r²SCAN+rVV10, and Born charges and Raman tensors by perturbation theory in r²SCAN, with Placzek's formula for a powder's areas at 532 nm and 300 K, off resonance", "program": "The DFT code, with our own scripts for the modes, their symmetries and their areas", "known_error": "In our tests on 40 insulators, half of 110 measured Raman lines were met within 1.4%, and nine in ten within 7%; the line of largest area was the one that is measured strongest in 8 of 10 crystals (whose spectra we took from memory), and no efficiency was set against a measured one."}, "notes": ["Strongest means of largest area. Widths aren't calculated, and a narrow line may stand taller.", "Only a few kinds of bond are examined in naming a mode's motion, so it may also stretch others.", "The values leave out spin–orbit coupling.", "The remaining notes are on the crystal's structure and ground state.", "r²SCAN+rVV10 puts Cu's and Ag's filled d levels too high, so such a compound's gap is typically 0.6 to 1.1 eV too narrow, and can close.", "With spin–orbit coupling a gap in r²SCAN+rVV10 is usually too narrow, so it needn't be nearer the real one than the gap without."], "caution": "Some of these results are doubtful; see the notes after them.", "structure": {"cell": {"a": 6.27, "c": 12.535}, "sites": [["Ag", "4d", 0, 0.5, 0.25], ["Mg", "2a", 0, 0, 0], ["Si", "2b", 0, 0, 0.5], ["Te", "8i", 0.2297, 0.2297, 0.3799]], "relaxed_in": "r²SCAN+rVV10", "starting_structure": "a calculated one, made by putting other elements into a structure from the Materials Project or the Crystallography Open Database and relaxing it with the learned potential PET-OMat"}, "values": {"lines_allowed_by_symmetry": 14, "strongest_line_cm-1": 150, "strongest_line_percent_of_area": 62, "strongest_line_efficiency_1e-9_per_cm_per_sr": 8900, "total_efficiency_1e-9_per_cm_per_sr": 14000, "lines": [{"frequency_cm-1": 31, "symmetry": "E", "area_percent_of_strongest": null, "kinetic_energy_and_motion": "Te 61%, Ag 30%"}, {"frequency_cm-1": 37, "symmetry": "B1", "area_percent_of_strongest": null, "kinetic_energy_and_motion": "Ag 68%, Te 32%"}, {"frequency_cm-1": 59, "symmetry": "E", "area_percent_of_strongest": 2, "kinetic_energy_and_motion": "Ag 59%, Te 37%"}, {"frequency_cm-1": 82, "symmetry": "B2", "area_percent_of_strongest": "<1", "kinetic_energy_and_motion": "Te 77%, Mg 16%"}, {"frequency_cm-1": 115, "symmetry": "B2", "area_percent_of_strongest": "<1", "kinetic_energy_and_motion": "Ag 71%, Te 27%"}, {"frequency_cm-1": 121, "symmetry": "A1", "area_percent_of_strongest": 4, "kinetic_energy_and_motion": "Te 100%"}, {"frequency_cm-1": 126, "symmetry": "E", "area_percent_of_strongest": 4, "kinetic_energy_and_motion": "Te 51%, Ag 47%"}, {"frequency_cm-1": 140, "symmetry": "E", "area_percent_of_strongest": 40, "kinetic_energy_and_motion": "Te 63%, Ag 37%"}, {"frequency_cm-1": 150, "symmetry": "A1", "area_percent_of_strongest": 100, "kinetic_energy_and_motion": "Te 100%"}, {"frequency_cm-1": 158, "symmetry": "B1", "area_percent_of_strongest": 5, "kinetic_energy_and_motion": "Te 68%, Ag 32%"}, {"frequency_cm-1": 227, "symmetry": "E", "area_percent_of_strongest": 2, "kinetic_energy_and_motion": "Mg 87%"}, {"frequency_cm-1": 228, "symmetry": "B2", "area_percent_of_strongest": "<1", "kinetic_energy_and_motion": "Mg 76%, Te 21%"}, {"frequency_cm-1": 329, "symmetry": "E", "area_percent_of_strongest": 2, "kinetic_energy_and_motion": "Si 88%; stretches Si–Te"}, {"frequency_cm-1": 354, "symmetry": "B2", "area_percent_of_strongest": 1, "kinetic_energy_and_motion": "Si 86%; stretches Si–Te"}], "optical_modes_by_where_symmetry_allows_them": {"Raman": "2A1 + 2B1", "Raman and infrared": "4B2 + 6E", "neither Raman nor infrared": "A2"}, "mean_electronic_permittivity": 7.99}, "ground_state": {"method": "r²SCAN+rVV10", "program": "dft", "energy_above_hull_meV_per_atom": 30, "magnetic_order": "none"}, "notes_on_the_results": {"notes": ["Its lines under 50 cm⁻¹ aren't counted among the strongest, in the shares or in the efficiencies. They lie close to the laser's own line, and their areas go nearly as the inverse square of an unsure frequency. As calculated, and in percent of the strongest line above 50 cm⁻¹, those areas are 15 at 31 and 10 at 37 cm⁻¹.", "In the vibration at 150 cm⁻¹, with the largest move of an atom taken as 0.1 Å, the first-order changes of length include +0.10 Å for Si–Te (2.53 Å long), −0.04 Å for Ag–Te (2.76 Å long) and −0.03 Å for Mg–Te (2.83 Å long).", "With a least direct gap of only 0.99 eV in r²SCAN+rVV10, the Raman strengths are rough, and in our test a gap of 1.2 eV gave ZnO the wrong strongest line. They grow fast as a gap narrows, so any error in the gap shows in them, and a laser of 2.33 eV that is near the real gap, or above it, gives other strengths, by resonance.", "Polar modes are given at their transverse frequencies, with only the Raman area that is scattered within about 15 cm⁻¹ of those. Their longitudinal and oblique waves scatter at other frequencies, up to 366 cm⁻¹, and are left out of the lines, the total and the shares.", "A separate calculation of its harmonic spectrum, by frozen waves, found no imaginary mode at its own wavevectors."]}, "run_times": {"this_property": ["r²SCAN+rVV10 finite-difference Γ-point phonons with their ground state (8 atoms, 5×5×5 k-mesh): 6 s on one H100 GPU.", "r²SCAN DFPT permittivity and Born charges with their ground state (8 atoms, 5×5×5 k-mesh, further k-points of its own for the field's response): 1.8 min on 4 vCPUs (Intel Xeon 6975P-C).", "r²SCAN DFPT Raman tensors and χ⁽²⁾ with their ground state (8 atoms, 4×4×4 k-mesh, 8×8×8 k-mesh for the density and further k-points of its own for the field's response): 9.7 min on 16 vCPUs (Intel Xeon).", "Together these used 2.7 vCPU-hours and 6 s of an H100."]}}